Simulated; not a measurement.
{"formula": "La2MnIr2", "space_group": "Immm", "property": "Mössbauer parameters", "of": {"nucleus": "193Ir"}, "method": {"name": "r²SCAN", "program": "dft", "known_error": "These runs use the DFT code's usual PAW data, as the ground state did."}, "notes": ["The hyperfine field rests on the calculated magnetic order, leaves out its orbital and dipolar parts, which can be as large, and isn't given as a value. It has hardly been tested at this nucleus, and may be several times off.", "Spin–orbit coupling is left out, which can move the gradients at and beside Ir. In our tests it moved some heavy elements' by next to nothing, and Bi's in Bi₂Se₃ by over half.", "The gradients are those of the magnetic state, whose order, uneven filling of the orbitals or slight distortion can give a site a gradient or an asymmetry that the structure's symmetry forbids.", "Where the asymmetry is near 1, the signs and Vzz's axis say little.", "The remaining notes are on the crystal's structure and ground state.", "r²SCAN can give a metal moments that are too large, or that the real one lacks, and can choose the wrong order."], "caution": "The crystal's structure or ground state is in some doubt; see the notes after the results.", "values": {"sites": {"Ir": {"isomer_shift_mm_per_s": 1.85, "quadrupole_splitting_mm_per_s": 5.12, "Vzz_1e21_V_per_m2": 28.8, "asymmetry": 1.0, "contact_hyperfine_field_T": null}}}, "structure": {"cell": {"a": 4.283, "b": 5.894, "c": 8.815}, "sites": [["La", "4i", 0, 0, 0.3037], ["Mn", "2b", 0, 0.5, 0.5], ["Ir", "4g", 0, 0.2505, 0]], "relaxed_in": "r²SCAN", "starting_structure": "a calculated one from the Alexandria database"}, "ground_state": {"method": "r²SCAN", "program": "dft", "energy_above_hull_meV_per_atom": 4, "magnetic_order": "antiferromagnetic"}, "notes_on_the_results": {"notes": ["The parameters are for atoms at rest. Velocities are for the γ ray of 73 keV. The splitting has the sign of eQVzz, for the ground level's tabulated quadrupole moment Q of +751 mb (Stone, IAEA, INDC(NDS)-0833, 2021).", "At Ir the asymmetry is so near 1 that the quadrupole splitting and Vzz have no sign.", "At Ir the calculation gives a contact hyperfine field of size 1.6 T.", "By Löwdin's projections in the DFT code, Ir's d orbitals hold 8.14 electrons, and dxy + dx²−y² − (dxz + dyz)/2 − dz² is −0.08, with z along the axis of Vzz. These counts move charge from anions to cations, so they compare only between sites with like neighbours, and to about 0.03 electron. A positive imbalance makes Vzz more positive, but uneven p orbitals, which aren't counted, often outweigh it.", "The isomer shift is against Ir metal, from the density at the nucleus by a straight line that is fitted to the measured shifts of 7 sites. So few sites make the known error itself unsure, and five of them are complex ions, which we calculated in salts of our own choice.", "The remaining notes are on the crystal's structure and ground state.", "In its magnetic order, a distortion strains the crystal by up to 0.6% and shifts atoms by up to 0.02 Å, which is averaged out in the structure that is given."]}, "run_times": {"this_property": ["r²SCAN single point with electric field gradients (10 atoms, 1,800 k-points, spin-polarised): 3.2 min on 16 vCPUs (Intel Xeon).", "r²SCAN single point with electric field gradients on a coarser k-mesh as a check (10 atoms, 864 k-points, spin-polarised): 2.5 min on 16 vCPUs (Intel Xeon).", "r²SCAN single point (10 atoms, 384 k-points, spin-polarised): 60 s on 16 vCPUs (AMD EPYC).", "Together these used 1.8 vCPU-hours."]}}